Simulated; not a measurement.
{"formula": "MnB2", "space_group": "P6/mmm", "property": "relaxed structure and ground state", "method": {"name": "RPBE", "program": "dft", "in_general": "The crystal is relaxed with density functional theory in a plane-wave PAW code, using RPBE, a GGA functional, with spin. DFT starts from a learned potential's guess (PET-MAD or PET-OMat) where that lies near the starting structure, and from the starting structure too where the guess goes far. A few collinear magnetic orders are tried wherever a moment survives, and the relaxation keeps the starting symmetry unless such an order lowers it. All this is at 0 K, for perfectly ordered crystals, without zero-point energy, spin–orbit coupling, a Hubbard U or long-range dispersion forces."}, "structure": {"cell": {"a": 3.018, "c": 2.988}, "sites": [["Mn", "1a", 0, 0, 0], ["B", "2d", "1/3", "2/3", 0.5]], "relaxed_in": "RPBE", "starting_structure": "a measured one from the Crystallography Open Database", "before_relaxation": {"space_group": "P6/mmm", "cell": {"a": 3.007, "c": 3.037}, "sites": [["Mn", "1a", 0, 0, 0], ["B", "2d", "1/3", "2/3", 0.5]]}}, "values": {"volume_Å3_per_atom": 7.86, "density_g_per_cm3": 5.39, "formation_energy_eV_per_atom": -0.31, "band_gap_eV": 0.0, "magnetic_order": "antiferromagnetic", "net_spin_moment_μB_per_formula_unit": 0.0, "largest_atomic_spin_moment_μB": 2.37}, "measured": ["Measured at an unlisted temperature: a = 3.007 Å and c = 3.037 Å (Acta Chemica Scandinavica, 1960; COD 9015638). The relaxed volume is 0.9% smaller."], "notes_on_the_results": {"notes": ["Relaxed MnB₂: space group P6/mmm, 3 atoms in the primitive cell, 7.86 Å³ per atom, 5.39 g/cm³", "Neighbours: Mn has 12 B at 2.30 Å and 8 Mn (2 at 2.99 and 6 at 3.02 Å). B has 3 B at 1.74 Å and 6 Mn at 2.30 Å.", "Formation energy: −0.310 eV per atom, from α-Mn (space group I-43m, taken as ferrimagnetic, unlike the real metal) and α-rhombohedral B (space group R-3m).", "Magnetism: antiferromagnetic, with no net moment. Spins are opposed in all of the Mn–Mn pairs at 2.99 Å and in none at 3.02 Å. The spins form alternating (001) layers, 3.0 Å apart. The moments within atomic spheres, whose radii are about 0.4 of each atom's shortest bond and so grow with it, are Mn ±2.37 μB.", "This is the lowest state found from 14 collinear starts. On the structure relaxed from parallel spins, rougher runs with fewer k-points give the states these energies in meV per Mn, by the share of Mn–Mn pairs that are opposed: this order (all at 2.96 Å, none at 3.00 Å and none at 5.20 Å), −82; half at 2.96 Å, none at 3.00 Å and none at 5.20 Å, −12.1; parallel (1.8 μB on Mn), 0; none at 2.96 Å, 1/3 at 3.00 Å and 2/3 at 5.20 Å (1.8 μB on Mn), +66. With each relaxed and with the full k-points, this state lies 89 meV per Mn below parallel spins. The list leaves out further states, from +158 up.", "Band gap (RPBE): none, so it is a metal. Its electrons could fill whole bands, but these overlap the next by at least 0.75 eV. The density of states at the Fermi level, averaged over about 0.1 eV, is 0.15 per eV per atom."]}, "run_times": {"this_calculation": ["RPBE single point, 19 runs: from 1 s (3 atoms, 12×12×12 k-mesh, light settings) to 28 s (12 atoms, 432 k-points, spin-polarised, light settings) on 4 vCPUs, summing to 97 s.", "RPBE relaxation, 4 runs (spin-polarised): from 5 s (3 atoms, 1,872 k-points, 5 steps) to 32 s (6 atoms, 1,008 k-points, 5 steps) on 4 vCPUs, summing to 70 s.", "RPBE relaxation, 3 runs (spin-polarised, 4 steps): from 8 s (3 atoms, 22×22×22 k-mesh) to 13 s (6 atoms, 2,304 k-points) on 16 vCPUs, summing to 33 s.", "RPBE single point with band energies (6 atoms, 2,304 k-points, bands at 330 k-points, spin-polarised): 10 s on 4 vCPUs (AMD EPYC).", "Together these used 21 vCPU-minutes."]}}